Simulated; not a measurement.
{"formula": "YWN3", "space_group": "P2_1/m", "property": "dielectric response", "method": {"name": "r²SCAN perturbation theory, at 0 K", "program": "dft", "known_error": "In our tests against measurements, in r²SCAN, electronic permittivities over 5, in transition metals' compounds, were typically 16% too high (12 crystals), and static ones under 20 in those compounds were 13% off (10, mostly measured at room temperature)."}, "notes": ["The indices and the reflectance, at normal incidence, hold well below the gap and above the vibrations, and the polarisability is by Clausius and Mossotti's relation. A single permittivity is a mean over directions, and the single index and the reflectance follow from the mean electronic permittivity. The principal indices are listed lowest first, and the birefringence is their spread.", "Tensors have x along a and y in the plane of a and b, and a Born tensor is that of the atom at its site's listed position, with a row for each direction of the field. An element's sites are numbered in the structure's order.", "The listed frequencies are harmonic, at Γ and transverse, with each degenerate set given once. Stability away from Γ wasn't calculated.", "The values leave out spin–orbit coupling.", "The remaining notes are on the crystal's structure and ground state.", "The gap in r²SCAN is typically 20 to 30% too narrow, by our tests."], "caution": "Some of these results are doubtful; see the notes after them.", "values": {"static_permittivity": 19.1, "electronic_permittivity": 6.65, "ionic_permittivity": 12.4, "refractive_index": 2.58, "principal_refractive_indices": [2.399, 2.613, 2.712], "birefringence": 0.314, "reflectance_below_the_gap": 0.195, "electronic_polarisability_Å3_per_formula_unit": 12.2, "static_permittivity_tensor": [[19.4, 0, 5.2], [0, 20.6, 0], [5.2, 0, 17.2]], "electronic_permittivity_tensor": [[5.95, 0, 0.41], [0, 7.36, 0], [0.41, 0, 6.63]], "born_charges_e": [{"site": "Y", "mean": 3.91, "tensor": [[4.68, 0, 0.1], [0, 3.61, 0], [0, 0, 3.44]]}, {"site": "W", "mean": 5.89, "tensor": [[3.76, 0, 0.81], [0, 7.74, 0], [1.12, 0, 6.16]]}, {"site": "N1", "mean": -3.37, "tensor": [[-4.02, 0, -1.93], [0, -2.66, 0], [-1.66, 0, -3.43]]}, {"site": "N2", "mean": -2.79, "tensor": [[-3.78, 0, 1.58], [0, -1.71, 0], [1.22, 0, -2.88]]}, {"site": "N3", "mean": -3.63, "tensor": [[-0.63, 0, -0.55], [0, -6.98, 0], [-0.68, 0, -3.29]]}], "infrared_active_frequencies_cm-1": [100, 125, 224, 242, 339, 378, 408, 464, 578, 582, 713, 909], "permittivity_that_each_adds": [2.9, 0.01, 0.69, 0.93, 0.76, 0.8, 1.99, 1.27, 0.33, 1.66, 0.9, 0.2], "other_optical_frequencies_cm-1": [80, 89, 162, 163, 177, 222, 301, 370, 402, 439, 510, 580, 759, 803, 962], "highest_polar_longitudinal_frequency_cm-1": 964}, "structure": {"cell": {"a": 5.714, "b": 3.633, "c": 7.924, "beta": 108.28}, "sites": [["Y", "2e", 0.2015, 0.25, 0.3998], ["W", "2e", 0.3847, 0.25, 0.8197], ["N", "2e", 0.0728, 0.25, 0.6539], ["N", "2e", 0.5612, 0.25, 0.6637], ["N", "2e", 0.6324, 0.25, 0.0904]], "relaxed_in": "r²SCAN", "starting_structure": "a calculated one from the Materials Project"}, "ground_state": {"method": "r²SCAN", "program": "dft", "energy_above_hull_meV_per_atom": 36, "magnetic_order": "none"}, "notes_on_the_results": {"notes": ["The k-mesh may be coarse for the vibrations. It wasn't refined further, since a small error in their forces would change the static permittivity by under 4%.", "Of the 12.4 that the ions add to the mean permittivity, 2.90 comes from the vibration at 100 cm⁻¹ (kinetic energy 46% Y, 36% N and 18% W), 1.99 from that at 408 cm⁻¹ (87% N and 10% Y) and 1.66 from that at 582 cm⁻¹ (96% N). The polar vibrations' mean frequency, weighted by what each adds and taken over inverse squares, is 186 cm⁻¹.", "The lowest optical vibration's kinetic energy is 94% W, and the highest one's 97% N.", "The structure's symmetry forbids piezoelectricity.", "The remaining notes are on the crystal's structure and ground state.", "The crystal lies 36 meV per atom above another structure of this formula, one from our own calculations in space group Pnma."]}, "run_times": {"this_property": ["r²SCAN DFPT Γ-point phonons, permittivity and Born charges with their ground state (10 atoms, 96 k-points, further k-points of its own for the field's response): 36 s on 16 vCPUs (AMD EPYC)."]}}